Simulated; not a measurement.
{"formula": "LaIr2Ge2", "space_group": "P4/nmm", "property": "relaxed structure and formation energy", "method": {"name": "r²SCAN", "program": "our DFT code", "known_error": "On alloys and other crystals with few anions or none in our tests, it missed measured formation enthalpies by 0.05 eV per atom and volumes by 1.5% on average."}, "notes": ["A learned potential took the relaxation's first steps, and DFT finished it. No distortion of lower symmetry was looked for, except any that an order of spins or orbitals brings, so the crystal may be unstable against one.", "The values with spin–orbit coupling rest on a further run, with no atom moved. All the others leave it out. In our tests on six compounds, our DFT code and VASP differed by 0.01 eV per atom on average in the coupling's effect on the formation energy.", "The hull is built from a list of measured and predicted phases of these elements, in the same method. Most of those were relaxed by a learned potential and then loosely by DFT, which in a few left the potential's cell as it was.", "In our tests the cohesive energies of 22 transition metals missed by 0.4 eV per atom on average, and a compound carries its elements' errors in proportion.", "The states at the Fermi level are averaged over about 0.1 eV.", "A label such as Ir1 counts that element's sites, in the structure's order.", "The formation energy is relative to double hcp La, fcc Ir and diamond Ge."], "values": {"formation_energy_eV_per_atom": -0.869, "energy_above_hull_meV_per_atom": 0, "cohesive_energy_eV_per_atom": 6.06, "band_gap_eV": 0.0, "states_at_fermi_level_per_eV_per_atom": 0.52, "unenhanced_sommerfeld_coefficient_mJ_per_K2_per_mol_of_atoms": 1.23, "density_g_per_cm3": 11.87, "volume_Å3_per_atom": 18.7, "magnetic_order": "none", "formation_energy_with_spin_orbit_eV_per_atom": -0.859, "band_gap_with_spin_orbit_eV": 0.0, "states_at_fermi_level_with_spin_orbit_per_eV_per_atom": 0.49, "dimensions_of_bonding": 3, "is_polar": false, "nearest_neighbours_Å": {"Ir–Ge": 2.48, "La–Ir": 3.26}, "neighbours": {"La": "8 Ir (4 at 3.26 and 4 at 3.37 Å) and 8 Ge (4 at 3.28 and 4 at 3.30 Å) [1 more Ge at 3.91 Å]", "Ir1": "4 Ge at 2.52 Å, 4 Ir at 3.04 Å and 4 La at 3.37 Å", "Ir2": "5 Ge (1 at 2.48 and 4 at 2.50 Å) and 4 La at 3.26 Å", "Ge1": "4 Ir at 2.50 Å, 4 Ge at 3.04 Å and 4 La at 3.28 Å", "Ge2": "5 Ir (1 at 2.48 and 4 at 2.52 Å) and 4 La at 3.30 Å [1 more La at 3.91 Å]"}, "lowest_mixture_of_other_formulas": [{"formula": "La2Ir3Ge5", "space_group": "Ibam", "share_of_atoms": 0.5, "formation_energy_eV_per_atom": -0.833, "structure_is_from": "the Materials Project"}, {"formula": "LaIr3Ge2", "space_group": "P6/mmm", "share_of_atoms": 0.3, "formation_energy_eV_per_atom": -0.724, "structure_is_from": "the Materials Project"}, {"formula": "LaIr2Ge", "space_group": "I4_1/amd", "share_of_atoms": 0.2, "formation_energy_eV_per_atom": -0.871, "structure_is_by_analogy": true}], "energy_above_that_mixture_meV_per_atom": -62}, "structure": {"origin_choice": 2, "cell": {"a": 4.292, "c": 10.151}, "sites": [["La", "2c", 0.25, 0.25, 0.2562], ["Ir", "2a", 0.75, 0.25, 0], ["Ir", "2c", 0.25, 0.25, 0.6266], ["Ge", "2b", 0.75, 0.25, 0.5], ["Ge", "2c", 0.25, 0.25, 0.8706]], "relaxed_in": "r²SCAN", "before_relaxation": {"source": "a calculated one from the Materials Project", "space_group": "P4/nmm", "origin_choice": 2, "cell": {"a": 4.298, "c": 10.136}, "sites": [["La", "2c", 0.25, 0.25, 0.2565], ["Ir", "2a", 0.75, 0.25, 0], ["Ir", "2c", 0.25, 0.25, 0.6269], ["Ge", "2b", 0.75, 0.25, 0.5], ["Ge", "2c", 0.25, 0.25, 0.8703]]}}, "measured": ["The measured superconducting critical temperature is 1.5 K (quoted by von Rohr et al., Physical Review B, 2014)."], "notes_on_the_results": {"notes": ["Another structure of this formula, one built by analogy with a form of LaRh₂Ge₂, in space group I4/mmm, lies 11 meV per atom above the crystal.", "The relaxed crystal is itself among the listed phases, one from the Materials Project, and the Materials Project or the COD lists a sample in its space group.", "No lower state came from starting with parallel or opposed spins."]}, "run_times": {"relaxation_and_ground_state": ["Our DFT code, r²SCAN single point, 8 runs (10 atoms): from 6 s (196 k-points, light settings) to 51 s (192 k-points, spin-polarised, light settings) on 4 vCPUs (AMD EPYC), summing to 3.5 min.", "Our DFT code, r²SCAN single point, 4 runs (20 atoms, spin-polarised, light settings): from 22 s (98 k-points) to 47 s (96 k-points) on 16 vCPUs, summing to 2.1 min.", "Our DFT code, r²SCAN relaxation (10 atoms, 196 k-points, 6 steps): 59 s on 4 vCPUs (AMD EPYC).", "Our DFT code, r²SCAN single point with band energies (10 atoms, 256 k-points, bands at 126 k-points): 10 s on 16 vCPUs (AMD EPYC).", "Our DFT code, r²SCAN single point with density of states (10 atoms, 147 k-points, 1,176-point k-mesh for the density of states): 16 s on 4 vCPUs (AMD EPYC).", "Our DFT code, r²SCAN+SOC single point with density of states (10 atoms, 147 k-points, 1,176-point k-mesh for the density of states): 72 s on 16 vCPUs (AMD EPYC).", "Together these used 74 vCPU-minutes."]}}